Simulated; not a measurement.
{"property": "migration barrier of a dopant or an impurity", "host": "Si2N2O", "host_structure": "orthorhombic", "guest": "Au", "defect": "interstitial Au", "charge": 1, "unpaired_electrons": 0, "choice_of_charge": "A rough first look in r²SCAN tried the charges +3, +1 and −1, and set aside +3, for which it had no lowest form that held its carriers. This one was taken as the lowest of the rest over part of the gap. It needn't be the stable one at a given Fermi level.", "definition": "The highest point of the lowest path that was found on which the guest can travel without end in at least one direction, counted from the defect's lowest form (a form is a relaxed local minimum), at a fixed charge and spin. As for diffusion in equilibrium, the path needn't pass through that form, though a guest that starts there has to get out of it first. The guest may take a host atom's site while that atom stays beside it (within 3.3 Å for the lowest form, unless the path has a lower one, and about 4.7 Å on the way, or 0.3 Å more in the larger cell). It leaves out the energy to form the defect, and any trapping at others.", "method": "Plane-wave PAW DFT in our DFT code, on the host's r²SCAN lattice, with the supercell fixed and all atoms free. Forms were relaxed from many starts and joined by climbing-image elastic bands, in r²SCAN at 420 eV, in 80 sites with one mean-value k-point. The search then went on from its low forms and hops in 240 sites with the Γ point. In all it took 81 relaxations and 26 bands in r²SCAN. r²SCAN's barrier is from single points on the deciding structures, at 520 eV with one mean-value k-point. HSE06's adds to each of those the change from r²SCAN to HSE06 in the 80-site cell, where both relaxed the forms and the bands. HSE06 had no search of its own. The barrier has no spin polarisation. Single points at 420 eV, with the searches' k-points, then tested the lowest form and the highest saddle against r²SCAN's triplet and, if that lay under 2.5 eV above, against a start with opposite spins. Warnings about magnetism can come from those. A charged cell has a uniform background, and no correction, which would nearly cancel in a barrier. There is no zero-point, thermal, spin–orbit or added dispersion term.", "known_errors": "Against measured barriers of interstitials, r²SCAN missed 13 in covalent semiconductors, mostly silicon, by 0.11 eV on average (at worst 0.75 too low); 5 of H, Li and He in TiO₂, SnO₂ and In₂O₃ by 0.42 eV on average (at worst 1.15 too low); and 10 loosely measured ones, most in nitrides, by 0.43 eV on average (at worst 1.15 too low). HSE06 did about as well. None was of a halogen or in HfO₂, ZrO₂ or Al₂O₃, and a measured barrier can include trapping or be along a harder direction. The search can miss a lower form or path. A second one, with other random starts and twice the effort, moved 3 of 97 barriers by over 0.1 eV. VASP, on the same structures, came within 0.02 eV of 18 r²SCAN barriers of closed-shell defects in hosts with a gap, on average, and 0.11 at worst.", "migration_barrier_eV": {"r2SCAN": 0.54, "HSE06": 0.54}, "r2SCAN_barrier_is_for_travel": "along [0 0 1]", "directions": {"about": "These are r²SCAN's as relaxed, and those by extent count from form A. Directions and planes are in the conventional cell, and stand for their equivalents, which together may span more dimensions than one path does. All but the lowest had a lighter search, and so are upper bounds.", "r2SCAN_barriers_by_extent_of_travel_eV": {"along [0 0 1]": 0.54}}, "path": {"about": "Structures and energies here are r²SCAN's as relaxed, before the final single points, and energies count from form A. A letter stands for all of a form's copies by symmetry, and a hop may be taken either way. Up to five of the lowest forms are listed, with those on the path. Other atoms than those named may lie well off their sites.", "forms": {"A": {"r2SCAN_energy_eV": 0.0, "is": "Au between the sites. Nearest to the guest are 1 O at 2.31 Å, 2 N at 2.42 Å, 1 O at 2.55 Å and 1 O at 2.80 Å."}}, "hops": [{"hop": 1, "between": ["A", "A"], "largest_moves": "Au by 2.8 Å", "r2SCAN_energies_along_it_eV": [0.0, 0.2, 0.54, 0.39, 0.29, 0.16, 0.0], "is_the_highest": true}], "a_sequence_of_hops_that_repeats": [1], "at_the_highest_saddle": "Nearest to the guest are 2 O at 2.15 to 2.23 Å."}, "r2SCAN_as_relaxed_by_sites_in_the_supercell_eV": {"80": 0.55, "240": 0.54, "80, for the larger cell's form and saddle": 0.55}, "structures": {"about": "The cells are the host's r²SCAN ones. The atoms are those within 4.5 Å of the guest, in Å from it, as r²SCAN relaxed them. The saddle needn't lie beside the lowest form.", "space_group": "Cmc2_1 (36)", "conventional_cell_ang": [[8.884, 0.0, 0.0], [0.0, 5.501, 0.0], [0.0, 0.0, 4.856]], "supercell_ang": [[8.884, 11.003, 0.0], [8.884, -11.003, 0.0], [8.884, 0.0, -14.568]], "lowest_form": ["Au 0.00 0.00 0.00", "O 0.00 2.31 -0.12", "N 1.90 -1.35 -0.63", "N -1.90 -1.35 -0.63", "O 0.00 -0.90 2.38", "O 0.00 -0.95 -2.63", "Si 2.90 -0.12 0.14", "Si -2.90 -0.12 0.14", "N -2.52 1.39 -0.62", "N 2.52 1.39 -0.62", "Si 1.58 -1.24 -2.35", "N -2.51 0.01 1.81", "Si -1.58 -1.24 -2.35", "N 2.51 0.01 1.81", "Si 1.61 2.65 0.13", "Si -1.61 2.65 0.13", "O 0.00 -3.23 -0.13", "Si 1.59 -1.24 2.59", "Si -1.59 -1.24 2.59", "Si 1.57 -2.91 0.13", "Si -1.57 -2.91 0.13", "N 1.94 -2.73 1.80", "N -1.94 -2.73 1.80", "N 1.94 2.77 1.81", "N -1.94 2.77 1.81", "N 2.51 0.02 -3.06", "N -2.51 0.02 -3.06", "Si 2.88 1.53 -2.31", "Si -2.88 1.53 -2.31", "Si 2.88 1.53 2.57", "Si -2.88 1.53 2.57", "O 4.45 -0.48 -0.13", "O -4.45 -0.48 -0.13"], "highest_saddle": ["Au 0.00 0.00 0.00", "O 0.00 1.98 0.83", "O 0.00 -1.47 -1.68", "N 1.97 -1.81 0.25", "N -1.97 -1.81 0.25", "N -2.52 0.97 0.27", "N 2.52 0.97 0.27", "Si 1.64 -1.71 -1.45", "Si -1.64 -1.71 -1.45", "Si -1.64 2.26 1.05", "Si 1.64 2.26 1.05", "Si -2.90 -0.56 1.03", "Si 2.90 -0.56 1.03", "N 2.49 -0.41 -2.17", "N -2.49 -0.41 -2.17", "Si 2.88 1.10 -1.42", "Si -2.88 1.10 -1.42", "O 0.00 -1.31 3.18", "O 0.00 -3.60 0.75", "N 2.50 -0.41 2.69", "N -2.50 -0.41 2.69", "N 1.94 2.34 -2.16", "N -1.94 2.34 -2.16", "Si 1.58 -3.32 1.02", "Si -1.58 -3.32 1.02", "N -1.97 2.36 2.71", "N 1.97 2.36 2.71", "Si 1.57 -1.65 3.45", "Si -1.57 -1.65 3.45", "N -1.96 3.73 0.26", "N 1.96 3.73 0.26", "N -1.98 -3.20 -2.19", "N 1.98 -3.20 -2.19", "Si -1.58 3.86 -1.42", "Si 1.58 3.86 -1.42", "O 0.00 1.85 -4.07", "O 0.00 4.17 -1.64"]}, "warnings_in_any_run_including_those_set_aside": {"cutoff_below_recommended": "The cutoff of 420 eV is below the recommended 500 eV.", "neb_end_point": "The last end point is at least 6.564 eV higher than another geometry on the same side of the energy maximum, so the barrier from this end point is underestimated.", "neb_electronic_states": "The barrier may be based on energies from two different electronic states."}, "run_times": ["a first look at one charge, with several r²SCAN relaxations side by side, in our DFT code (81 atoms): 142 s on 16 vCPUs (AMD EPYC).", "a stretch of the search, which is many r²SCAN relaxations and elastic bands, in our DFT code, 2 runs (81 to 241 atoms): 1,233 to 1,959 s each on 16 vCPUs (AMD EPYC).", "r²SCAN single point, in our DFT code, 2 runs (81 atoms): 14 to 15 s each on 16 vCPUs (AMD EPYC).", "r²SCAN single point, at the higher cutoff and on the finer mesh, in our DFT code, 2 runs (241 atoms): 38 to 52 s each on 16 vCPUs (AMD EPYC).", "relaxations in r²SCAN and then in HSE06, in our DFT code (81 atoms): 63 s on 16 vCPUs (AMD EPYC).", "elastic bands in r²SCAN and then in HSE06, with their ends' relaxations, in our DFT code (81 atoms): 230 s on 16 vCPUs (AMD EPYC).", "HSE06 single point, in our DFT code (81 atoms): 37 s on 16 vCPUs (AMD EPYC).", "r²SCAN single points that test a closed shell against spin-polarised states, in our DFT code, 3 runs (81 to 241 atoms): 35 to 113 s each on 16 vCPUs (AMD EPYC)."]}